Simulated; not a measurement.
{"formula": "Ca2RhCu3", "space_group": "R-3m", "property": "dilute substitutional solute", "of": {"solute": "Ba"}, "method": {"name": "r²SCAN supercell, relaxed in a fixed cell and corrected for its strain", "program": "dft", "known_error": "In pure non-magnetic metals, plain r²SCAN missed 22 measured heats of solution by 0.13 eV on average and up to 0.5, 32 changes of volume by 0.6 Å³ and up to 3.8, with transition metals' the worst, and 18 bindings with a vacancy by 0.07 eV and up to 0.2, and all three heats at saturation were 0.3 to 0.7 eV too high; no compound was checked."}, "notes": ["One atom of Ba took the place of one of Ca or Cu or Rh in a supercell of 48 atoms that repeats every 10.2 Å, and the atoms were relaxed in the fixed cell. Each of three unlike sites was calculated."], "values": {"replaces": "Ca", "heat_of_solution_from_its_element_eV": 0.62, "chemical_potential_of_the_replaced_atom_for_that_heat_from_its_element_eV": -0.38, "heat_of_solution_at_saturation_eV": 0.72, "change_of_volume_Å3_per_solute_atom": 9.3}, "structure": {"cell": {"a": 5.119, "c": 13.334}, "sites": [["Ca", "6c", 0, 0, 0.3741], ["Rh", "3a", 0, 0, 0], ["Cu", "9d", 0.5, 0, 0.5]], "relaxed_in": "r²SCAN", "starting_structure": "a calculated one from the Alexandria database"}, "ground_state": {"method": "r²SCAN", "program": "dft", "energy_above_hull_meV_per_atom": 0, "magnetic_order": "none"}, "notes_on_the_results": {"notes": ["Its heat of solution on Ca is 0.62 eV, counted from bcc Ba (space group Im-3m). That is for the growth of the host that favours the solute most, with a chemical potential, counted from the element at 0 K, of −0.38 eV for Ca, in equilibrium with solid CaCu₅ from the Materials Project and solid CaRhCu from Alexandria. The heat would be 2.88 eV on Cu and 3.81 eV on Rh, in the growth that favours each. So those differences needn't be site preferences. The Ba prefers the site of Ca to that of Cu by 2.36 eV where the host is grown poorest in Ca, the site of Ca to that of Cu by 2.06 eV where it is poorest in Cu, and the site of Ca to that of Cu by 2.02 eV where it is poorest in Rh. At saturation the heat on Ca is 0.72 eV, with chemical potentials, counted from the elements at 0 K, of −0.10 eV for Ba and −0.38 eV for Ca, in equilibrium with solid CaCu₅ from the Materials Project, solid CaRhCu from Alexandria and solid Ba₄Rh (structure by analogy). That heat depends on how stable solid CaRhCu and solid Ba₄Rh really are, for which only a predicted structure was used. The higher the heat at saturation, the less dissolves.", "With the Ba on Ca, relaxing moves the nearest atoms: 3 Rh by 0.06 Å outwards; 9 Cu by 0.07 Å outwards; 4 Ca by 0.04 Å outwards on average. The Ba stays on the site, and as nearest neighbours has 3 Rh at 3.07 Å, 9 Cu at 3.13 to 3.21 Å and 4 Ca at 3.19 to 3.40 Å. By the cell's stress and the host's bulk modulus, each atom of Ba would swell the crystal by 9.3 Å³, or 55% of a mean atom's volume. For the fixed cell's strain, 0.02 eV has been taken off its energy there. This state has no moments, and no run started with one on the solute.", "On Cu the Ba would change the volume by +29.7 Å³, and has 2 Rh at 2.76 Å, 4 Cu at 2.76 Å and 6 Ca at 3.23 to 3.30 Å. On Rh it would change the volume by +32.4 Å³, and has 6 Cu at 2.82 Å and 6 Ca at 3.21 Å.", "No site between the atoms was calculated. Each cell was relaxed again after the Ba had been pushed 0.3 Å off its place, so that no symmetry could hold it. That gained no more than 0.02 eV. A lower form may still have been missed. Zero-point motion and the entropy of vibrations are left out."]}, "run_times": {"this_property": ["Choice of a supercell: 3 s on 16 vCPUs (AMD EPYC).", "r²SCAN single point, 3 runs (6 atoms, 12×12×12 k-mesh): 22 to 25 s each on 4 vCPUs (Intel Xeon), summing to 69 s.", "r²SCAN single point, 6 runs (48 atoms): from 33 s (25 k-points, spin-polarised) to 2.1 min (6×6×6 k-mesh) on 16 vCPUs (Intel Xeon), summing to 7.8 min.", "r²SCAN relaxation in a fixed cell, 9 runs (48 atoms, 25 k-points): from 14 s (4 steps) to 2.3 min (6 steps) on 16 vCPUs, summing to 10 min.", "Together these used 4.8 vCPU-hours.", "Its runs, timed or not, include those on the perfect crystal, but not any shared ones behind its elements' energies and its competing phases."]}}